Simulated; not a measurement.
{"formula": "HgCd7Te8", "space_group": "F-43m", "property": "point defect", "of": {"defect": "Te vacancy", "site": ["Te", "16e", 0.8747, 0.8747, 0.8747]}, "method": {"name": "HSE06 supercell at one k-point, with the atoms relaxed from where r²SCAN+rVV10 left them after a search in PBEsol, and corrected for its size, with r²SCAN+rVV10's changes of energy in a larger supercell of 128 atoms", "program": "VASP 6.6.1, with our DFT code for the band gap and the permittivities, and pydefect 0.10.1 for the correction", "known_error": "Seven anion vacancies' levels were 0.5 eV from measured ones on average; those tests had no larger supercell and no relaxation in the hybrid."}, "notes": ["Only the nearest neighbours are listed, so longer bonds may be left out. An element's sites are numbered in the order in which the structure lists them.", "The remaining notes are on the crystal's structure and ground state.", "Without spin–orbit coupling, a narrow gap in r²SCAN+rVV10 of a compound of Sb, Te, Hg or Tl can be too wide as well as too narrow.", "With spin–orbit coupling a gap in r²SCAN+rVV10 is usually too narrow, so it needn't be nearer the real one than the gap without."], "caution": "Some of these results are doubtful; see the notes after them.", "structure": {"cell": {"a": 13.037}, "sites": [["Hg", "4a", 0, 0, 0], ["Cd", "4b", 0.5, 0.5, 0.5], ["Cd", "24g", 0.0003, 0.25, 0.25], ["Te", "16e", 0.375, 0.375, 0.375], ["Te", "16e", 0.8747, 0.8747, 0.8747]], "relaxed_in": "r²SCAN+rVV10", "starting_structure": "an ordered model of a disordered alloy, made by putting other elements into a structure from the Materials Project or the Crystallography Open Database and relaxing it with the learned potential PET-OMat"}, "values": {"host_band_gap_eV": 1.28, "stable_charges": [2, 0], "further_charges_may_be_stable": true, "transition_levels": [{"charges": "+2/0", "above_valence_band_eV": 0.74, "below_conduction_band_eV": 0.53}]}, "ground_state": {"method": "r²SCAN+rVV10", "program": "our DFT code", "energy_above_hull_meV_per_atom": 2, "magnetic_order": "none"}, "notes_on_the_results": {"notes": ["Charges from +2 to 0 were calculated, in a supercell of 64 atoms whose images lie 13.0 Å apart. There, at one mean-value k-point, away from Γ, VASP relaxed 15 defect structures with PBEsol, and then, with r²SCAN+rVV10, the best at each charge that the defect held. A relaxation stops, often at its first step in the second functional, once it is predicted to gain under 4 meV more in the first or 8 meV in the second, and that gain is counted. One that runs out of steps may have up to 50 meV left. The size correction (after Kumagai and Oba) uses a static permittivity of 11.7. Each of two sites of Te had its own search through the charges. The numbers here are for the site Te2, on which the defect costs least in r²SCAN+rVV10, to within 0.1 eV, in mid-gap.", "VASP then relaxed the perfect cell and two of the defect's structures in HSE06, on the same lattice but without dispersion forces. The perfect cell's atoms moved by up to 0.01 Å, which gained 0.01 eV, and the defect's structures were given the same moves beforehand. The valence-band top is the perfect cell's highest level, moved by r²SCAN's step from its k-point to the true top, and the gap of 1.3 eV is HSE06's by our DFT code. These values leave out spin–orbit coupling, which narrows the ground state's gap by 0.25 eV.", "With r²SCAN+rVV10, VASP also relaxed the states that are stable or nearly so in a larger supercell, of 128 atoms whose images lie 18.4 Å apart, and corrected them likewise. That changed their energies by +0.03 eV at +2 and +0.05 eV at 0. HSE06 wasn't run in that cell, and its energies at those charges are given the same changes.", "As the Fermi level rises through the gap, the defect's charge goes from +2 to 0. (+2/0) lies 0.74 eV above the valence-band top and 0.53 eV below the conduction-band bottom. It takes more than one electron at once (negative U), and there the charge +1 lies 0.49 eV higher by a hydrogen-like estimate. No negative state was found to be stable in the gap.", "Counting from the valence-band top, the study from r²SCAN+rVV10's energies, in the same gap, has (+2/0) at 0.49 eV.", "At a charge of +2, its nearest Hg (at first 2.82 Å away) moves about 0.65 Å outwards, and its 3 nearest Cd (at first 2.82 Å away) move about 0.65 Å outwards. At a charge of 0, one Hg atom nearby moves 1.9 Å towards the site, and then has 1 Cd at 3.00 Å and 2 Te at 3.40 to 3.50 Å.", "The defect's own relaxation in HSE06 gained 0.01 eV at +2 and 0.08 eV at 0.", "No run was made at a negative charge, since the search stops where PBEsol shows no level of the defect's own for more electrons, so such a state isn't ruled out.", "The levels on the other site are only for information, and are from r²SCAN+rVV10's energies in the first supercell, counted from HSE06's valence-band top. On Te1 it costs 0.58 eV more in mid-gap, and has (+2/0) at 0.69 eV.", "The remaining notes are on the crystal's structure and ground state.", "The ground state's band edges weren't searched for again with spin–orbit coupling, so its gap with that may be too wide."]}, "run_times": {"this_property": ["Our DFT code, r²SCAN single point, 2 runs (16 atoms): 5 s (16 k-points) and 16 s (4×4×4 k-mesh) on 4 vCPUs (AMD EPYC).", "Our DFT code, r²SCAN single point with band energies (16 atoms, 4×4×4 k-mesh, bands at 20 k-points): 15 s on 16 vCPUs (AMD EPYC).", "Our DFT code, r²SCAN single point with band energies, 2 runs (16 atoms, 4×4×4 k-mesh): 23 s (bands at 2 k-points) and 26 s (bands at 4 k-points) on 4 vCPUs (AMD EPYC).", "Our DFT code, HSE06 single point with band energies (16 atoms, 3×3×3 k-mesh, bands at 1 k-point): 93 s on 16 vCPUs (AMD EPYC).", "Our DFT code, r²SCAN DFPT Γ-point phonons, permittivity and Born charges with their ground state (16 atoms, 4×4×4 k-mesh, further k-points of its own for the field's response): 3.0 min on 16 vCPUs (AMD EPYC).", "pydefect, finite-size charge corrections, 14 runs: 2 to 4 s each on 4 vCPUs, summing to 38 s.", "Its runs, timed or not, include those on the perfect crystal, and the semilocal search for the defect's structures."]}}